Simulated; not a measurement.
{"material": "amorphous Si₀.₈Be₀.₂O₁.₈ on GaN", "family": "amorphous insulators on GaN and silicon carbide", "design": {"channel": "GaN", "host": "Si", "guest": "Be", "share": 0.2, "nitrogen": 0}, "what": "one cell of amorphous Si₀.₈Be₀.₂O₁.₈", "formula": "Be9O81Si36", "method": "Quenched from the melt with the learned potential PET-MAD, which also gave the vibrations, and relaxed with its cell in r²SCAN (our DFT code). The gap with vibrations is from one snapshot, so its difference from the gap at rest is noisy. A gap is at Γ. It passes over one filled level for every 20 anions, and up to as many empty ones that are spread over fewer than ten atoms. The optical permittivity is from r²SCAN in VASP.", "check_against_measurements": {"summary": "Barriers for holes were compared with 18 photoemission values from three groups, mostly of simple oxides on GaN. A change of insulator within one group's values was 0.63 eV off, against 1.03 eV for predicting no change, but among the metal oxides alone it was hardly better than predicting no change. Barriers for electrons failed the same check (1.6 eV off, no better than no change), and oxynitrides, the interface's own dipole and the other properties are unchecked.", "properties": {"barrier for holes": {"bar": "missed, with an error in a change of 0.63 eV, where 0.5 was allowed and predicting no change gives 1.03", "least_change_taken_as_resolved": "0.65 eV"}}, "failed": {"barrier for electrons": "an error in a change of 1.63 eV, against a bar of 0.50 and 1.60 for predicting no change"}}, "known_limit": "Against 12 measured cases on GaN and SiC, ten of this method's conduction edges were within about 0.8 eV, as often high as low. MgO's was about 3 eV too low, and that of an oxide of Al and Ti 1.5 eV too high. So a change in the barrier for electrons between insulators was no better than predicting none.", "caveats": ["By our own rule, a cell is partly crystallised if its cations' strongest Bragg peak is over half a perfect crystal's. Glassy ones have 0.15 to 0.4 of it, and some lie between.", "The hybrid's gaps of these glasses can miss those of real films by about 2 eV either way. Silica's is 9.9 eV against a measured 8.9 (Afanas'ev and Stesmans, 2000), and MgO's barriers on GaN are 2.3 eV for holes and 0.1 for electrons, against a measured 1.2 and 2.8 (Supardan and colleagues, 2019)."], "quench_ps": 13.8, "partly_crystallised": false, "density_g_cm3": 2.211, "optical_permittivity_zz": 2.155, "gap_ev": {"r2scan": 5.539, "hse06": 6.639, "dielectric_dependent_pbe0": 9.616, "dielectric_dependent_pbe0_with_vibrations": 9.217}, "cations": {"Be": {"anions_around": 3.111, "median_bond_angstrom": 1.531}, "Si": {"anions_around": 4.0, "median_bond_angstrom": 1.62}}, "largest_force_left_ev_angstrom": 0.023, "structure_from_learned_potential": {"lattice_angstrom": [[12.178, 0.0, 0.0], [0.0, 12.178, 0.0], [0.0, 0.0, 12.178]], "sites_fractional": [["O", 0.1938, 0.9825, 0.3782], ["Si", 0.9771, 0.3753, 0.9729], ["O", 0.1384, 0.4239, 0.24], ["Si", 0.5844, 0.9206, 0.7278], ["O", 0.1267, 0.3509, 0.6651], ["O", 0.0576, 0.9804, 0.5439], ["O", 0.3738, 0.5455, 0.7606], ["O", 0.7995, 0.7659, 0.3449], ["Be", 0.8447, 0.4718, 0.5149], ["Si", 0.8128, 0.9979, 0.6235], ["O", 0.2655, 0.5525, 0.3551], ["O", 0.6311, 0.2512, 0.6031], ["O", 0.9353, 0.3526, 0.2329], ["O", 0.708, 0.6713, 0.6487], ["O", 0.6218, 0.8108, 0.7888], ["O", 0.1077, 0.6837, 0.0642], ["Si", 0.8878, 0.842, 0.2796], ["O", 0.852, 0.3939, 0.9492], ["Be", 0.1878, 0.9597, 0.0377], ["Si", 0.3032, 0.4998, 0.8645], ["Be", 0.8982, 0.5659, 0.3653], ["Si", 0.491, 0.0782, 0.9156], ["Si", 0.5019, 0.7229, 0.1939], ["Si", 0.1226, 0.6767, 0.9315], ["Si", 0.3902, 0.5991, 0.046], ["Be", 0.4759, 0.1465, 0.1413], ["O", 0.5811, 0.1421, 0.2047], ["Si", 0.0983, 0.7753, 0.1598], ["O", 0.0362, 0.7624, 0.5179], ["Si", 0.6604, 0.3657, 0.6653], ["O", 0.3809, 0.1411, 0.8851], ["O", 0.4067, 0.935, 0.4288], ["O", 0.932, 0.6898, 0.688], ["O", 0.1868, 0.7345, 0.2536], ["Si", 0.5502, 0.1931, 0.5139], ["O", 0.9995, 0.6593, 0.8858], ["O", 0.017, 0.2467, 0.0054], ["O", 0.7819, 0.1105, 0.3046], ["O", 0.5061, 0.6194, 0.1113], ["Si", 0.5001, 0.5342, 0.7264], ["O", 0.8144, 0.4678, 0.3789], ["O", 0.3996, 0.7106, 0.2797], ["O", 0.3727, 0.2115, 0.1594], ["O", 0.3673, 0.7056, 0.9739], ["Si", 0.9105, 0.7226, 0.8139], ["Si", 0.67, 0.7538, 0.374], ["Si", 0.8739, 0.1401, 0.4136], ["Si", 0.523, 0.9365, 0.4964], ["O", 0.0465, 0.3927, 0.8591], ["Si", 0.0692, 0.1454, 0.9415], ["O", 0.7868, 0.6857, 0.8475], ["O", 0.2635, 0.3767, 0.8332], ["O", 0.9221, 0.8544, 0.8321], ["O", 0.1364, 0.4076, 0.4592], ["O", 0.4241, 0.2182, 0.536], ["O", 0.8888, 0.0387, 0.7229], ["O", 0.8535, 0.2682, 0.4134], ["O", 0.1817, 0.788, 0.8914], ["O", 0.825, 0.0846, 0.5212], ["Si", 0.1444, 0.3347, 0.7942], ["O", 0.1802, 0.0822, 0.9891], ["Si", 0.6463, 0.5913, 0.5631], ["Si", 0.2841, 0.6437, 0.2591], ["Si", 0.4029, 0.9324, 0.104], ["O", 0.1682, 0.1799, 0.2404], ["O", 0.6032, 0.2354, 0.3981], ["O", 0.7051, 0.4666, 0.5714], ["O", 0.9751, 0.7733, 0.2121], ["Be", 0.2915, 0.797, 0.9474], ["O", 0.898, 0.5997, 0.4915], ["O", 0.6054, 0.1405, 0.9387], ["O", 0.6555, 0.6416, 0.4426], ["O", 0.8038, 0.2014, 0.8872], ["O", 0.3867, 0.4912, 0.9686], ["O", 0.0205, 0.4575, 0.0682], ["Si", 0.6752, 0.6903, 0.7773], ["O", 0.1994, 0.1525, 0.5117], ["O", 0.468, 0.0394, 0.0505], ["O", 0.5195, 0.5832, 0.6021], ["Si", 0.3226, 0.9963, 0.3462], ["Si", 0.8312, 0.3549, 0.3134], ["O", 0.2979, 0.3308, 0.3368], ["O", 0.5822, 0.601, 0.8097], ["Be", 0.0528, 0.1429, 0.2522], ["O", 0.8634, 0.8847, 0.5743], ["O", 0.3079, 0.9088, 0.0142], ["O", 0.6155, 0.7347, 0.2566], ["O", 0.6909, 0.9817, 0.673], ["O", 0.3475, 0.9684, 0.2192], ["Si", 0.8927, 0.9824, 0.8437], ["Be", 0.2612, 0.144, 0.904], ["O", 0.1956, 0.5709, 0.8932], ["Si", 0.0671, 0.4285, 0.5726], ["Be", 0.3182, 0.1858, 0.4824], ["Si", 0.6601, 0.2029, 0.2852], ["Si", 0.7372, 0.1148, 0.9534], ["O", 0.9488, 0.9094, 0.3779], ["O", 0.9616, 0.0988, 0.1833], ["O", 0.8241, 0.9279, 0.1998], ["Si", 0.8391, 0.0581, 0.1812], ["Si", 0.9779, 0.8797, 0.5052], ["O", 0.119, 0.898, 0.1167], ["O", 0.5692, 0.0603, 0.5017], ["Si", 0.9892, 0.6511, 0.5763], ["O", 0.4888, 0.8367, 0.1244], ["O", 0.0836, 0.5606, 0.5991], ["O", 0.7536, 0.3609, 0.7519], ["O", 0.3447, 0.1303, 0.3568], ["O", 0.7649, 0.1065, 0.0854], ["Be", 0.798, 0.3236, 0.8611], ["Si", 0.209, 0.4313, 0.3514], ["O", 0.0097, 0.1215, 0.3898], ["O", 0.5439, 0.4093, 0.7156], ["O", 0.1507, 0.2018, 0.8397], ["Si", 0.2914, 0.2196, 0.261], ["O", 0.7256, 0.3105, 0.2445], ["O", 0.5045, 0.8959, 0.6225], ["Si", 0.1211, 0.0624, 0.4607], ["Si", 0.0162, 0.4565, 0.2005], ["O", 0.5165, 0.9875, 0.8215], ["O", 0.9893, 0.0475, 0.9082], ["O", 0.6139, 0.8582, 0.4363], ["O", 0.7754, 0.9933, 0.907], ["O", 0.939, 0.4045, 0.5636], ["O", 0.2993, 0.5807, 0.1431], ["O", 0.974, 0.5605, 0.2687]]}, "structure_after_r2scan": {"lattice_angstrom": [[11.934, 0.218, 0.139], [0.218, 12.308, 0.036], [0.139, 0.036, 12.217]], "sites_fractional": [["O", 0.1924, 0.9852, 0.3708], ["Si", 0.9695, 0.3751, 0.9735], ["O", 0.1394, 0.432, 0.2395], ["Si", 0.5797, 0.9234, 0.7268], ["O", 0.1332, 0.3501, 0.6673], ["O", 0.0595, 0.9724, 0.5417], ["O", 0.3684, 0.5469, 0.7628], ["O", 0.8022, 0.7653, 0.3492], ["Be", 0.8461, 0.4691, 0.5171], ["Si", 0.8124, 0.9976, 0.6242], ["O", 0.269, 0.5514, 0.3549], ["O", 0.627, 0.2536, 0.5988], ["O", 0.9399, 0.3503, 0.2431], ["O", 0.707, 0.6694, 0.647], ["O", 0.6106, 0.8097, 0.7837], ["O", 0.1093, 0.6837, 0.0666], ["Si", 0.8875, 0.8431, 0.283], ["O", 0.8428, 0.3956, 0.9458], ["Be", 0.1898, 0.9606, 0.039], ["Si", 0.3039, 0.4968, 0.8689], ["Be", 0.8909, 0.5665, 0.367], ["Si", 0.4933, 0.0818, 0.9181], ["Si", 0.5095, 0.7184, 0.1899], ["Si", 0.1228, 0.6787, 0.9345], ["Si", 0.3985, 0.596, 0.0449], ["Be", 0.4797, 0.1438, 0.1377], ["O", 0.5837, 0.1473, 0.2028], ["Si", 0.101, 0.7755, 0.1601], ["O", 0.0368, 0.7554, 0.5138], ["Si", 0.6596, 0.3636, 0.6627], ["O", 0.3814, 0.1486, 0.8925], ["O", 0.4068, 0.9416, 0.428], ["O", 0.9344, 0.6885, 0.6889], ["O", 0.1896, 0.7336, 0.2533], ["Si", 0.5463, 0.1947, 0.5126], ["O", 0.9977, 0.6649, 0.8903], ["O", 0.0081, 0.2453, 0.0047], ["O", 0.7809, 0.1154, 0.3056], ["O", 0.5166, 0.6158, 0.1074], ["Si", 0.4978, 0.5362, 0.7275], ["O", 0.8108, 0.4677, 0.3837], ["O", 0.4055, 0.7058, 0.2774], ["O", 0.3715, 0.2073, 0.152], ["O", 0.3715, 0.7024, 0.9748], ["Si", 0.9094, 0.7253, 0.8132], ["Si", 0.6695, 0.753, 0.3742], ["Si", 0.8682, 0.1412, 0.4158], ["Si", 0.523, 0.9428, 0.4957], ["O", 0.0442, 0.3932, 0.8612], ["Si", 0.0653, 0.145, 0.9407], ["O", 0.7827, 0.6905, 0.8457], ["O", 0.2657, 0.3758, 0.8378], ["O", 0.9218, 0.8556, 0.8263], ["O", 0.1447, 0.4034, 0.4585], ["O", 0.4161, 0.2156, 0.5372], ["O", 0.8894, 0.0394, 0.7201], ["O", 0.8435, 0.2682, 0.4193], ["O", 0.1835, 0.7865, 0.8931], ["O", 0.8201, 0.0826, 0.5214], ["Si", 0.147, 0.3353, 0.7966], ["O", 0.1781, 0.0822, 0.9916], ["Si", 0.6453, 0.5916, 0.5633], ["Si", 0.2895, 0.6413, 0.2591], ["Si", 0.4082, 0.9297, 0.1005], ["O", 0.165, 0.1893, 0.2416], ["O", 0.5943, 0.2403, 0.3957], ["O", 0.7054, 0.4663, 0.5728], ["O", 0.9752, 0.7736, 0.2121], ["Be", 0.2949, 0.7955, 0.9476], ["O", 0.8959, 0.5967, 0.4942], ["O", 0.6053, 0.1456, 0.9424], ["O", 0.6536, 0.6424, 0.4431], ["O", 0.8073, 0.202, 0.8886], ["O", 0.3936, 0.4893, 0.9676], ["O", 0.0116, 0.4522, 0.0701], ["Si", 0.6708, 0.6909, 0.7749], ["O", 0.1946, 0.1453, 0.5132], ["O", 0.4746, 0.0352, 0.0502], ["O", 0.5159, 0.5858, 0.604], ["Si", 0.324, 0.9998, 0.3417], ["Si", 0.8282, 0.3554, 0.3189], ["O", 0.3051, 0.333, 0.3267], ["O", 0.5797, 0.6013, 0.8087], ["Be", 0.0519, 0.1457, 0.2543], ["O", 0.8638, 0.8834, 0.5763], ["O", 0.3129, 0.9081, 0.0115], ["O", 0.6216, 0.7327, 0.2554], ["O", 0.689, 0.9822, 0.6758], ["O", 0.3522, 0.9685, 0.2162], ["Si", 0.8947, 0.9835, 0.8405], ["Be", 0.2599, 0.1462, 0.909], ["O", 0.1936, 0.5685, 0.9001], ["Si", 0.0725, 0.4247, 0.572], ["Be", 0.313, 0.1808, 0.4818], ["Si", 0.6576, 0.2088, 0.284], ["Si", 0.7397, 0.1177, 0.9559], ["O", 0.9499, 0.9076, 0.3785], ["O", 0.9662, 0.0955, 0.1849], ["O", 0.8216, 0.9317, 0.2064], ["Si", 0.8413, 0.0589, 0.1837], ["Si", 0.9799, 0.875, 0.504], ["O", 0.1213, 0.8962, 0.1163], ["O", 0.5726, 0.0631, 0.4976], ["Si", 0.9887, 0.6474, 0.575], ["O", 0.4946, 0.8312, 0.1198], ["O", 0.0852, 0.555, 0.5973], ["O", 0.7551, 0.3517, 0.7464], ["O", 0.3434, 0.132, 0.3531], ["O", 0.7701, 0.1081, 0.0859], ["Be", 0.7956, 0.3221, 0.8592], ["Si", 0.2133, 0.4328, 0.3479], ["O", 0.0061, 0.1201, 0.3911], ["O", 0.5423, 0.4113, 0.7174], ["O", 0.1516, 0.2031, 0.8423], ["Si", 0.2915, 0.222, 0.2566], ["O", 0.7247, 0.3151, 0.2464], ["O", 0.4995, 0.9068, 0.6222], ["Si", 0.1181, 0.0587, 0.4603], ["Si", 0.0125, 0.4562, 0.202], ["O", 0.517, 0.9929, 0.8237], ["O", 0.9926, 0.0461, 0.9028], ["O", 0.6132, 0.8587, 0.4358], ["O", 0.7764, 0.9967, 0.9082], ["O", 0.9432, 0.4001, 0.5624], ["O", 0.3075, 0.5776, 0.1443], ["O", 0.9628, 0.5609, 0.2653]]}, "run_times": ["r²SCAN and HSE06 on the channel's crystal in our DFT code (4 atoms): 11 s on 16 vCPUs (Intel Xeon).", "melt, quench and vibrations of the glass with PET-MAD, 6 runs (126 atoms): 2,245 to 2,468 s each on 4 vCPUs (AMD EPYC).", "r²SCAN relaxation of the glass in our DFT code, 6 runs (126 atoms): 110 to 371 s each on 16 vCPUs (AMD EPYC).", "levels of the glass in our DFT code, once with HSE06 and twice with dielectric-dependent PBE0, 6 runs (126 atoms): 200 to 376 s each on 16 vCPUs (AMD EPYC, Intel Xeon).", "melt and quench of the insulator on the channel with PET-MAD, 10 runs (303 atoms): 784 to 2,208 s each on 16 vCPUs (AMD EPYC, Intel Xeon).", "r²SCAN relaxation of the stack in our DFT code, 10 runs (393 atoms): 309 to 665 s each on 16 vCPUs (AMD EPYC, Intel Xeon)."]}